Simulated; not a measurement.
{"material": "amorphous SiO₂/largely crystalline HfO₂ with an oxide layer of Dy, at 10.9×10¹⁴ cations/cm²", "family": "thinner and thicker dipole layers between amorphous silica and largely crystalline hafnia", "design": {"dopant": "Dy", "codopant": null, "share": 50, "cations": 12}, "added_cations_1e14_per_cm2": {"Dy": 10.88}, "method": "Learned potentials made this structure. NEP89 quenched the two films, and PET-MAD relaxed them, and then, with every mass set to 25 u, melted the middle of the stack at 5000 K, held it at 3200 K for 4.5 ps, cooled it to 1400 K in 9 ps and then to 100 K, and relaxed it. r²SCAN in our DFT code at 500 eV (PAW, Γ point, dipole correction) then relaxed it for up to 12 steps, towards 0.12 eV/Å. Atoms tagged 0 stayed where the potentials put them, and those tagged 2 moved as one body. The undoped stacks' and crystalline oxides' values were calculated beforehand in our DFT code, with the same PAW files. A threshold shift is the vacuum step of a blank, which is the same stack with a layer of HfO₂, less this stack's. The learned potential is poor for open 4f shells, so it melted Y in place of Dy, and only the DFT relaxation tells the two apart. There Dy is trivalent, with its 4f electrons held in the core, so their levels are left out of the gap. The blank's layer has as many cations as this one. What HSE06 adds to the blank is taken from a blank with eight. No cell was tested for whether bonds still join the silica to the hafnia.", "check_against_measurements": "At this dose the method failed its check. With La, Al and Y, mean shifts from the blank were 0.37 V off, where predicting no shift gives 0.29, though the three came out in the measured order. From the stack with no layer, which wasn't the check's zero, they were 0.20 V off. The measured values were interpolated or scaled from other doses, and the other elements and quantities are unchecked at this one. Measured with Dy alone, in other stacks: about −0.25 V from a 1 nm cap, of which an unknown share reached the interface (Van Elshocht et al., Journal of Vacuum Science and Technology B 27, 209, 2009).", "limits": "There is no silicon channel, gate metal or fixed charge, and the layer was put at the interface by hand. The potentials have no explicit long-range electrostatics. PET-MAD's energies favour large dipoles more than r²SCAN's do, so it probably exaggerates differences between layers. The slab's free faces can set its gap. The melt's height is fixed by an assumed volume for each oxide, which the added thickness mostly repeats.", "note": "This is one small glass. Its step scatters from glass to glass by 0.6 to 1.2 V, depending on the layer, so only the mean of many is a prediction. A state's shares are as our DFT code divides it among the atoms, and another division would give other shares.", "caution": "Some of these results are doubtful; see the notes after them.", "zero_of_the_shifts": "The blank only adds HfO₂ to HfO₂, which should shift nothing, yet its vacuum step lies 0.41 ± 0.05 V from that of the stack with no layer, for an unknown cause. So the zero of these shifts is unsure by about that much, and those from the blank were mostly more negative than the measured ones.", "threshold_shift_of_all_cells_V": {"mean": -0.648, "standard_error": 0.07, "cells": 127, "mean_from_the_stack_with_no_layer": -0.243}, "r2SCAN": {"vacuum_step_hafnia_less_silica_eV": -1.191, "slab_gap_eV": 4.344, "highest_filled_state_shares": {"O": 0.96, "Si": 0.0, "Hf": 0.04, "Dy": 0.0}, "lowest_empty_state_shares": {"O": 0.53, "Si": 0.04, "Hf": 0.32, "Dy": 0.12}, "threshold_shift_V": 0.079, "largest_force_left_eV_per_angstrom": 0.094, "dopants": {"Dy": {"effective_coordination_number": 5.43, "oxygen_bond_angstrom": 2.289, "share_of_its_oxygens_on_Si": 0.51, "share_of_its_oxygens_on_Hf": 0.57}}, "Si_O_Si_bridges": 38, "oxygens_on_one_Si": 21, "O_O_bonds": 0}, "structure_from_the_learned_potentials": {"cell_angstrom": [10.5, 10.5, 31.0], "elements": "O O O Si O Si Si Si O O O O O O Si O Si Si O O O O O O Si O Si O O Si Si Si O Si O O O Si Si O O O O O O O O Si O O O Si O Si O O O O O O Si O Si O Si O Si O Si O Si O O O O O O O Hf O O O O O O Hf Hf Hf O Hf O Hf O O Hf O O O O O O O O O O Hf O O Hf O O O O Hf O Hf Hf O O O O Hf O Hf O O Hf O O O Hf Hf O O Hf Hf Hf Hf O Hf Hf O O Hf O O O Dy Dy Dy Dy Dy O Dy O O O O O Dy Dy Dy O Dy Dy O O O O Dy O O O O", "tags": "101000111111111001111000110001010101111100111011101011100000001001110000112112112122122211111222121211211222112211112222212112211111212222212221111111111111111111111111111111", "positions_angstrom": [[3.284, 8.887, 14.41], [4.009, 0.845, 5.945], [1.382, 4.432, 13.831], [4.506, 9.771, 6.06], [3.148, 3.468, 6.412], [2.521, 4.906, 7.009], [3.612, 5.053, 9.97], [9.493, 2.91, 9.325], [6.294, 1.895, 10.157], [10.293, 6.055, 12.237], [7.488, 1.008, 12.299], [1.81, 7.72, 12.738], [2.372, 4.901, 11.023], [7.527, 8.513, 13.885], [0.242, 9.516, 17.628], [4.399, 2.02, 8.305], [7.486, 9.611, 6.251], [4.748, 2.272, 9.836], [0.309, 0.658, 17.86], [3.709, 1.463, 10.77], [8.751, 8.867, 9.94], [7.993, 0.663, 6.11], [10.472, 0.589, 6.494], [8.596, 8.468, 5.837], [6.669, 7.206, 13.426], [6.544, 7.406, 11.771], [9.773, 7.464, 6.393], [3.448, 8.718, 5.349], [9.188, 4.302, 8.522], [3.353, 1.194, 12.318], [3.411, 1.947, 7.007], [7.292, 2.319, 11.36], [0.634, 7.739, 5.503], [9.62, 2.342, 14.793], [2.069, 1.305, 7.666], [2.434, 10.34, 12.343], [3.154, 3.006, 15.334], [0.282, 7.608, 11.994], [1.936, 2.959, 14.345], [8.675, 2.902, 10.739], [2.666, 6.396, 6.301], [0.243, 10.16, 8.89], [0.607, 7.91, 10.425], [4.389, 6.261, 10.773], [9.506, 3.221, 13.412], [9.349, 5.873, 6.32], [5.816, 9.387, 10.234], [2.995, 8.919, 12.816], [9.836, 8.771, 12.63], [8.902, 1.745, 8.388], [4.632, 3.832, 10.181], [9.834, 4.478, 7.034], [4.159, 8.373, 11.843], [6.434, 4.252, 13.619], [0.504, 2.868, 9.805], [1.863, 9.152, 7.189], [10.144, 7.732, 7.97], [6.03, 9.548, 5.478], [9.42, 3.087, 6.228], [0.948, 4.583, 7.182], [9.185, 1.55, 6.788], [3.348, 5.159, 8.366], [5.251, 7.705, 10.673], [7.209, 9.273, 7.814], [2.166, 7.961, 6.074], [4.908, 4.674, 13.76], [10.183, 8.672, 9.293], [6.705, 3.565, 12.199], [1.078, 0.036, 7.55], [4.611, 9.432, 7.658], [5.838, 8.989, 8.612], [5.655, 7.423, 9.0], [8.783, 0.95, 14.886], [3.196, 0.427, 21.54], [1.68, 4.334, 25.599], [1.148, 6.841, 17.242], [5.648, 4.378, 21.99], [4.119, 0.825, 25.649], [9.744, 1.384, 19.549], [8.39, 1.424, 21.106], [1.715, 2.587, 23.642], [8.431, 6.997, 20.692], [1.679, 0.834, 25.595], [6.932, 7.828, 25.6], [9.758, 9.927, 20.223], [5.556, 4.328, 24.126], [0.308, 4.33, 24.124], [8.225, 6.077, 25.224], [9.708, 3.436, 19.248], [6.922, 2.679, 21.548], [1.515, 1.772, 19.765], [1.903, 5.983, 21.556], [0.882, 9.443, 16.096], [4.122, 4.327, 25.65], [5.556, 0.826, 24.127], [9.369, 0.83, 25.651], [5.76, 7.979, 21.955], [1.717, 9.578, 23.641], [4.052, 10.281, 19.153], [9.372, 4.329, 25.649], [6.518, 9.583, 19.792], [0.588, 7.634, 22.062], [9.688, 2.582, 23.834], [0.344, 4.624, 21.893], [10.447, 7.226, 14.857], [8.223, 9.577, 25.225], [9.693, 9.582, 23.836], [4.44, 2.577, 23.836], [4.991, 8.539, 15.843], [0.584, 1.008, 22.033], [6.966, 6.079, 23.64], [9.691, 6.079, 23.83], [6.3, 7.528, 16.824], [8.201, 3.658, 17.704], [5.948, 6.127, 19.72], [9.655, 5.231, 20.222], [8.222, 2.579, 25.226], [4.441, 9.576, 23.833], [6.968, 9.573, 23.642], [6.931, 4.331, 25.596], [1.681, 7.828, 25.593], [2.512, 0.81, 18.368], [1.717, 6.076, 23.637], [6.777, 6.125, 21.48], [9.25, 3.526, 15.935], [4.442, 6.076, 23.833], [0.305, 0.832, 24.126], [5.889, 0.609, 21.984], [2.99, 7.675, 20.639], [1.004, 6.072, 19.766], [4.798, 9.659, 21.007], [2.218, 2.161, 21.641], [9.373, 7.827, 25.646], [5.767, 2.434, 19.99], [0.308, 7.828, 24.121], [5.56, 7.826, 24.126], [2.972, 6.076, 25.222], [2.971, 2.578, 25.225], [4.121, 7.826, 25.65], [2.521, 7.11, 18.588], [2.973, 9.575, 25.224], [6.965, 2.577, 23.643], [6.928, 0.827, 25.596], [1.844, 7.594, 15.603], [3.587, 5.457, 18.104], [8.605, 5.55, 18.347], [5.728, 10.416, 16.125], [5.851, 1.047, 18.294], [0.557, 3.84, 11.681], [9.738, 5.312, 14.328], [7.561, 7.516, 18.522], [9.439, 9.167, 14.956], [3.825, 2.128, 17.897], [1.253, 9.439, 21.182], [0.726, 2.044, 14.954], [8.027, 4.385, 21.18], [1.442, 9.138, 18.735], [5.272, 7.288, 14.161], [6.702, 3.231, 14.826], [7.812, 9.406, 11.634], [7.96, 9.764, 21.486], [4.368, 4.497, 16.206], [2.286, 2.369, 12.813], [6.438, 1.133, 14.396], [3.313, 5.833, 12.992], [7.382, 5.694, 13.724], [3.057, 6.081, 15.155], [2.936, 4.123, 21.141], [3.416, 8.211, 17.014], [4.696, 4.309, 19.607], [9.261, 8.871, 17.427], [6.211, 3.787, 17.585], [8.108, 1.664, 18.269], [4.637, 1.076, 13.25]]}, "structure_after_r2SCAN": {"cell_angstrom": [10.5, 10.5, 31.0], "elements": "O O O Si O Si Si Si O O O O O O Si O Si Si O O O O O O Si O Si O O Si Si Si O Si O O O Si Si O O O O O O O O Si O O O Si O Si O O O O O O Si O Si O Si O Si O Si O Si O O O O O O O Hf O O O O O O Hf Hf Hf O Hf O Hf O O Hf O O O O O O O O O O Hf O O Hf O O O O Hf O Hf Hf O O O O Hf O Hf O O Hf O O O Hf Hf O O Hf Hf Hf Hf O Hf Hf O O Hf O O O Dy Dy Dy Dy Dy O Dy O O O O O Dy Dy Dy O Dy Dy O O O O Dy O O O O", "tags": "101000111111111001111000110001010101111100111011101011100000001001110000112112112122122211111222121211211222112211112222212112211111212222212221111111111111111111111111111111", "positions_angstrom": [[3.29, 9.017, 14.31], [4.009, 0.845, 5.945], [1.317, 4.536, 13.765], [4.506, 9.771, 6.06], [3.148, 3.468, 6.412], [2.521, 4.906, 7.009], [3.594, 5.08, 9.971], [9.471, 2.911, 9.327], [6.253, 1.916, 10.159], [10.234, 6.161, 12.195], [7.482, 1.018, 12.261], [1.767, 7.808, 12.736], [2.33, 4.946, 10.99], [7.484, 8.539, 13.826], [0.241, 9.748, 17.462], [4.399, 2.02, 8.305], [7.486, 9.611, 6.251], [4.718, 2.308, 9.831], [0.286, 0.89, 17.667], [3.633, 1.522, 10.717], [8.737, 8.836, 9.923], [7.993, 0.663, 6.11], [10.472, 0.589, 6.494], [8.596, 8.468, 5.837], [6.614, 7.24, 13.384], [6.511, 7.424, 11.735], [9.773, 7.464, 6.393], [3.448, 8.718, 5.349], [9.188, 4.302, 8.522], [3.254, 1.271, 12.258], [3.411, 1.947, 7.007], [7.261, 2.34, 11.348], [0.634, 7.739, 5.503], [9.546, 2.475, 14.711], [2.069, 1.305, 7.666], [2.351, 10.405, 12.26], [3.078, 3.073, 15.227], [0.249, 7.703, 11.972], [1.851, 3.051, 14.259], [8.609, 2.967, 10.712], [2.666, 6.396, 6.301], [0.243, 10.16, 8.89], [0.63, 7.96, 10.409], [4.353, 6.296, 10.768], [9.442, 3.339, 13.324], [9.349, 5.873, 6.32], [5.814, 9.409, 10.213], [2.963, 9.006, 12.728], [9.806, 8.886, 12.57], [8.902, 1.745, 8.388], [4.62, 3.867, 10.187], [9.834, 4.478, 7.034], [4.101, 8.445, 11.745], [6.366, 4.309, 13.63], [0.47, 2.849, 9.827], [1.863, 9.152, 7.189], [10.144, 7.732, 7.97], [6.03, 9.548, 5.478], [9.42, 3.087, 6.228], [0.948, 4.583, 7.182], [9.185, 1.55, 6.788], [3.348, 5.159, 8.366], [5.225, 7.728, 10.651], [7.209, 9.273, 7.814], [2.166, 7.961, 6.074], [4.845, 4.745, 13.714], [10.174, 8.681, 9.285], [6.646, 3.519, 12.263], [1.078, 0.036, 7.55], [4.611, 9.432, 7.658], [5.838, 8.989, 8.612], [5.655, 7.423, 9.0], [8.7, 1.095, 14.82], [3.225, 0.713, 21.386], [1.72, 4.605, 25.393], [1.126, 7.082, 17.124], [5.673, 4.65, 21.776], [4.159, 1.096, 25.443], [9.754, 1.63, 19.375], [8.397, 1.662, 20.919], [1.756, 2.858, 23.436], [8.45, 7.269, 20.502], [1.719, 1.105, 25.389], [6.972, 8.099, 25.394], [9.768, 10.174, 20.038], [5.597, 4.599, 23.92], [0.349, 4.602, 23.917], [8.265, 6.348, 25.017], [9.72, 3.678, 19.071], [6.941, 2.919, 21.347], [1.559, 2.008, 19.548], [1.921, 6.252, 21.372], [0.86, 9.633, 15.924], [4.162, 4.598, 25.444], [5.597, 1.097, 23.921], [9.41, 1.101, 25.445], [5.816, 8.261, 21.76], [1.758, 9.85, 23.435], [4.008, 10.552, 18.99], [9.413, 4.6, 25.443], [6.491, 9.864, 19.585], [0.619, 7.906, 21.86], [9.728, 2.853, 23.627], [0.365, 4.891, 21.704], [10.394, 7.368, 14.771], [8.263, 9.848, 25.019], [9.733, 9.853, 23.63], [4.48, 2.848, 23.63], [4.988, 8.668, 15.71], [0.602, 1.291, 21.808], [7.007, 6.35, 23.434], [9.731, 6.35, 23.624], [6.343, 7.673, 16.633], [8.153, 3.893, 17.58], [5.963, 6.439, 19.54], [9.671, 5.482, 20.019], [8.262, 2.85, 25.02], [4.482, 9.847, 23.627], [7.008, 9.844, 23.436], [6.972, 4.602, 25.39], [1.721, 8.098, 25.387], [2.513, 1.072, 18.121], [1.758, 6.346, 23.431], [6.81, 6.395, 21.289], [9.195, 3.698, 15.82], [4.482, 6.348, 23.627], [0.346, 1.103, 23.92], [5.912, 0.865, 21.787], [3.033, 7.954, 20.466], [1.012, 6.338, 19.6], [4.779, 9.915, 20.825], [2.239, 2.438, 21.429], [9.413, 8.098, 25.44], [5.764, 2.668, 19.815], [0.349, 8.099, 23.915], [5.6, 8.097, 23.92], [3.013, 6.347, 25.016], [3.012, 2.849, 25.018], [4.162, 8.097, 25.444], [2.531, 7.334, 18.437], [3.013, 9.846, 25.018], [7.005, 2.848, 23.437], [6.969, 1.098, 25.39], [1.801, 7.756, 15.457], [3.541, 5.644, 17.988], [8.617, 5.797, 18.17], [5.721, 10.542, 16.003], [5.858, 1.23, 18.156], [0.476, 3.954, 11.634], [9.694, 5.441, 14.275], [7.578, 7.753, 18.353], [9.366, 9.31, 14.883], [3.876, 2.363, 17.669], [1.261, 9.72, 20.971], [0.641, 2.156, 14.882], [8.034, 4.64, 20.962], [1.45, 9.393, 18.554], [5.193, 7.337, 14.064], [6.592, 3.33, 14.884], [7.776, 9.428, 11.6], [7.939, 9.999, 21.285], [4.285, 4.548, 16.156], [2.18, 2.447, 12.731], [6.37, 1.262, 14.302], [3.243, 5.899, 12.963], [7.324, 5.733, 13.692], [2.97, 6.182, 15.098], [2.952, 4.393, 20.957], [3.433, 8.388, 16.883], [4.751, 4.59, 19.479], [9.254, 9.095, 17.271], [6.181, 4.105, 17.526], [8.088, 1.904, 18.122], [4.544, 1.156, 13.184]]}, "notes_on_the_results": {"known_limit": "Where our DFT code holds a lanthanide's 4f shell in the core, it uses pslibrary's PAW files with an added f projector. That projector was set by agreement with VASP, so a repeat in VASP isn't wholly independent. "}, "run_times": ["melt and quench of 2 cells with the learned potential PET-MAD, 64 runs (174 atoms): 2,479 to 5,408 s each on 4 vCPUs (AMD EPYC, Intel Xeon).", "r²SCAN relaxation in our DFT code, 127 runs (174 atoms): 151 to 1,354 s each on 16 vCPUs (AMD EPYC, Intel Xeon).", "HSE06 single point in our DFT code, 4 runs (174 atoms): 646 to 1,273 s each on 16 vCPUs (AMD EPYC, Intel Xeon)."]}